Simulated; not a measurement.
{"formula": "CuMg6ZnO8", "space_group": "P4/mmm", "property": "electronic permittivity and Born charges", "method": {"name": "HSE06 perturbation theory, with the ions held, on the structure from r²SCAN, in its magnetic order", "program": "dft", "known_error": "In our tests of HSE06 on 15 magnetic insulators, beside four in which it gave no value or didn't finish, the electronic permittivity was typically 6% from the measured one, and no crystal's mean error was much over 10%, except in two compounds of Eu, whose values were 20 and 51% too high."}, "notes": ["HSE06, or a U, can also open a gap in a crystal that is really a metal, and an insulator's response then doesn't apply to it.", "The indices and the reflectance, at normal incidence, hold well below the gap and above the vibrations, and the polarisability is by Clausius and Mossotti's relation. A single permittivity is a mean over directions, and the single index and the reflectance follow from the mean electronic permittivity. The principal indices are listed lowest first, and the birefringence is their spread.", "Tensors have x along a and y in the plane of a and b, and a Born tensor is that of the atom at its site's listed position, with a row for each direction of the field. An element's sites are numbered in the structure's order.", "The structure's stability wasn't tested in HSE06.", "The remaining notes are on the crystal's structure and ground state.", "Without a U, r²SCAN can turn an insulating oxide or halide with moments into a metal.", "r²SCAN can give a metal moments that are too large, or that the real one lacks, and can choose the wrong order."], "caution": "Some of these results are doubtful; see the notes after them.", "structure": {"cell": {"a": 4.22, "c": 8.397}, "sites": [["Cu", "1a", 0, 0, 0], ["Mg", "1c", 0.5, 0.5, 0], ["Mg", "1d", 0.5, 0.5, 0.5], ["Mg", "4i", 0, 0.5, 0.248], ["Zn", "1b", 0, 0, 0.5], ["O", "2e", 0, 0.5, 0.5], ["O", "2f", 0, 0.5, 0], ["O", "2g", 0, 0, 0.2481], ["O", "2h", 0.5, 0.5, 0.25]], "relaxed_in": "r²SCAN", "starting_structure": "a calculated one from the Materials Project"}, "values": {"electronic_permittivity": 3.59, "refractive_index": 1.89, "principal_refractive_indices": [1.876, 1.876, 1.928], "birefringence": 0.052, "reflectance_below_the_gap": 0.095, "electronic_polarisability_Å3_per_formula_unit": 16.5, "electronic_permittivity_tensor": [[3.52, 0, 0], [0, 3.52, 0], [0, 0, 3.72]], "born_charges_e": [{"site": "Cu", "mean": 2.17, "tensor": [[2.11, 0, 0], [0, 2.11, 0], [0, 0, 2.29]]}, {"site": "Mg1", "mean": 1.99, "tensor": [[2.03, 0, 0], [0, 2.03, 0], [0, 0, 1.91]]}, {"site": "Mg2", "mean": 2.03, "tensor": [[2.01, 0, 0], [0, 2.01, 0], [0, 0, 2.06]]}, {"site": "Mg3", "mean": 2.01, "tensor": [[2.0, 0, 0], [0, 2.01, 0], [0, 0, 2.02]]}, {"site": "Zn", "mean": 2.47, "tensor": [[2.38, 0, 0], [0, 2.38, 0], [0, 0, 2.66]]}, {"site": "O1", "mean": -2.18, "tensor": [[-1.97, 0, 0], [0, -2.47, 0], [0, 0, -2.1]]}, {"site": "O2", "mean": -2.08, "tensor": [[-1.99, 0, 0], [0, -2.53, 0], [0, 0, -1.71]]}, {"site": "O3", "mean": -2.12, "tensor": [[-1.83, 0, 0], [0, -1.83, 0], [0, 0, -2.71]]}, {"site": "O4", "mean": -1.97, "tensor": [[-1.97, 0, 0], [0, -1.97, 0], [0, 0, -1.98]]}]}, "ground_state": {"method": "r²SCAN", "program": "dft", "energy_above_hull_meV_per_atom": 30, "magnetic_order": "antiferromagnetic", "kind_of_order_is_decided_in_this_method": false}, "notes_on_the_results": {"notes": ["The crystal has no gap in r²SCAN, and a separate run found one of 0.79 eV in HSE06.", "Where the gap without exact exchange is narrow or closed, as it is here, HSE06's electronic permittivity can be far off.", "The remaining notes are on the crystal's structure and ground state.", "Learned potentials relaxed some other structures of this formula and put them higher, and DFT didn't calculate them, so one may still be lower.", "The magnetic order is undecided, since the lowest states are too close to rank with confidence.", "The Cu ions lie on a symmetry axis and, by a rough count from the net moment, may have their d level partly filled, and no run started from a Jahn–Teller distortion that alternates from ion to ion. So r²SCAN could have missed a gap that needs such a distortion, or an order of the orbitals or charges.", "The ground state's Fermi level lies about 1.2 eV below a gap of about 1.1 eV, with 2 holes between them for every 32 atoms."]}, "run_times": {"this_property": ["HSE06 single point (32 atoms, 32 k-points, spin-polarised): 26 s on 16 vCPUs (AMD EPYC).", "HSE06 DFPT permittivity and Born charges with their ground state (32 atoms, 32 k-points, further k-points of its own for the field's response, spin-polarised): 12 min on 32 vCPUs (Intel Xeon).", "Together these used 6.4 vCPU-hours."]}}